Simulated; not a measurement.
{"formula": "Pd4AgTe", "space_group": "P2_1/m", "property": "relaxed structure and formation energy", "method": {"name": "r²SCAN", "program": "dft", "known_error": "On alloys and other crystals with few anions or none in our tests, it missed measured formation enthalpies by 0.05 eV per atom and volumes by 1.5% on average. Its competing phases and elements may have used any of our builds. Put on one zero, their energies agreed within 0.13 meV per atom in nine of ten, but about one magnetic run in fifty ended in another state."}, "notes": ["A learned potential took the relaxation's first steps, and DFT finished it. No distortion of lower symmetry was looked for, except any that an order of spins or orbitals brings, so the crystal may be unstable against one.", "The values with spin–orbit coupling rest on a further run, with no atom moved. All the others leave it out.", "The hull is built from a list of measured and predicted phases of these elements, in the same method. Most of those were relaxed by a learned potential and then loosely by DFT, which in a few left the potential's cell as it was.", "In our tests the cohesive energies of 22 transition metals missed by 0.4 eV per atom on average, and a compound carries its elements' errors in proportion.", "The states at the Fermi level are averaged over about 0.1 eV.", "A label such as Pd1 counts that element's sites, in the structure's order.", "The formation energy is relative to fcc Pd (ferromagnetic in r²SCAN, unlike the real metal; the moments lower that metal by about 10 meV per Pd atom), fcc Ag and trigonal Te.", "Our list of phases has no other structure of this formula, so none was compared."], "structure": {"cell": {"a": 4.943, "b": 4.655, "c": 8.96, "beta": 95.05}, "sites": [["Pd", "2e", 0.0226, 0.25, 0.0937], ["Pd", "2e", 0.1247, 0.25, 0.7477], ["Pd", "2e", 0.5404, 0.25, 0.2599], ["Pd", "2e", 0.5943, 0.25, 0.5717], ["Ag", "2e", 0.0677, 0.25, 0.4183], ["Te", "2e", 0.6513, 0.25, 0.8618]], "relaxed_in": "r²SCAN", "before_relaxation": {"source": "a calculated one from the Alexandria database", "space_group": "P2_1/m", "cell": {"a": 4.997, "b": 4.714, "c": 8.893, "beta": 94.03}, "sites": [["Pd", "2e", 0.0342, 0.25, 0.0909], ["Pd", "2e", 0.1186, 0.25, 0.7499], ["Pd", "2e", 0.548, 0.25, 0.2548], ["Pd", "2e", 0.5908, 0.25, 0.5728], ["Ag", "2e", 0.0709, 0.25, 0.4171], ["Te", "2e", 0.6429, 0.25, 0.8674]]}}, "values": {"formation_energy_eV_per_atom": -0.202, "energy_above_hull_meV_per_atom": 8, "cohesive_energy_eV_per_atom": 3.79, "band_gap_eV": 0.0, "states_at_fermi_level_per_eV_per_atom": 0.46, "unenhanced_sommerfeld_coefficient_mJ_per_K2_per_mol_of_atoms": 1.09, "density_g_per_cm3": 10.69, "volume_Å3_per_atom": 17.11, "magnetic_order": "none", "formation_energy_with_spin_orbit_eV_per_atom": -0.194, "band_gap_with_spin_orbit_eV": 0.0, "states_at_fermi_level_with_spin_orbit_per_eV_per_atom": 0.46, "dimensions_of_bonding": 3, "is_polar": false, "nearest_neighbours_Å": {"Pd–Te": 2.59, "Pd–Ag": 2.82}, "neighbours": {"Pd1": "3 Te (1 at 2.65 and 2 at 2.84 Å), 7 Pd at 2.85 to 3.18 Å and 1 Ag at 2.90 Å", "Pd2": "2 Te at 2.63 and 2.71 Å, 7 Pd at 2.85 to 3.18 Å and 3 Ag (2 at 2.88 and 1 at 2.94 Å)", "Pd3": "3 Te (2 at 2.71 and 1 at 3.66 Å), 7 Pd at 2.78 to 2.92 Å and 2 Ag at 2.84 and 2.86 Å", "Pd4": "1 Te at 2.59 Å, 7 Pd at 2.78 to 2.94 Å and 4 Ag (1 at 2.82, 1 at 2.83 and 2 at 2.86 Å)", "Ag": "10 Pd at 2.82 to 2.94 Å and 2 Ag at 2.86 Å [anticuboctahedron]", "Te": "9 Pd (8 at 2.59 to 2.84 and 1 at 3.66 Å)"}, "lowest_mixture_of_other_formulas": [{"formula": "Pd5Te", "space_group": "C2/m", "share_of_atoms": 0.457, "formation_energy_eV_per_atom": -0.208, "structure_is_by_analogy": true}, {"formula": "Pd6Ag5Te", "space_group": "Immm", "share_of_atoms": 0.4, "formation_energy_eV_per_atom": -0.144, "structure_is_from": "Alexandria"}, {"formula": "Pd3Te2", "space_group": "R32", "share_of_atoms": 0.143, "formation_energy_eV_per_atom": -0.398, "structure_is_from": "OQMD"}], "energy_above_that_mixture_meV_per_atom": 8}, "notes_on_the_results": {"notes": ["Through their 3 Te, Pd1 and Pd3 each share edges with 3 Pd, and corners with 18 Pd (Pd–Te–Pd 52 to 165°). Through its 2 Te, Pd2 shares corners with 16 Pd (Pd–Te–Pd 63 to 151°). Through its 1 Te, Pd4 shares corners with 8 Pd (Pd–Te–Pd 66 to 165°). That count leaves out Ag.", "The relaxed crystal is itself among the listed phases, one from Alexandria.", "No lower state came from starting with parallel spins."]}, "run_times": {"relaxation_and_ground_state": ["The learned potential PET-MAD, first guess at the structure, which DFT may not use (12 atoms): 13 s on 4 vCPUs (AMD EPYC).", "r²SCAN single point, 2 runs (12 atoms): 17 s (168 k-points, light settings) and 18 s (48 k-points, spin-polarised) on 4 vCPUs (AMD EPYC).", "r²SCAN single point, 3 runs (12 atoms): from 7 s (168 k-points, spin-polarised, light settings) to 17 s (450 k-points) on 16 vCPUs (AMD EPYC), summing to 36 s.", "r²SCAN relaxation (12 atoms, 196 k-points, 8 steps): 12 s on 16 vCPUs (AMD EPYC).", "r²SCAN single point with band energies (12 atoms, 216 k-points, bands at 333 k-points): 18 s on 16 vCPUs (AMD EPYC).", "r²SCAN single point with density of states (12 atoms, 96 k-points, 768-point k-mesh for the density of states): 9 s on 16 vCPUs (AMD EPYC).", "r²SCAN+SOC single point with density of states (12 atoms, 96 k-points, 768-point k-mesh for the density of states): 40 s on 16 vCPUs (AMD EPYC).", "Together these used 34 vCPU-minutes."]}}